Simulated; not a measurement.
{"formula": "Ta2NbPt", "space_group": "P4_2/mmc", "property": "relaxed structure and formation energy", "method": {"name": "r²SCAN", "program": "our DFT code", "known_error": "On alloys and other crystals with few anions or none in our tests, it missed measured formation enthalpies by 0.05 eV per atom and volumes by 1.5% on average. Its competing phases and elements may have used any of our builds. Put on one zero, their energies agreed within 0.13 meV per atom in nine of ten, but about one magnetic run in fifty ended in another state."}, "notes": ["A learned potential took the relaxation's first steps, and DFT finished it. No distortion of lower symmetry was looked for, except any that an order of spins or orbitals brings, so the crystal may be unstable against one.", "The values with spin–orbit coupling rest on a further run, with no atom moved. All the others leave it out. In our tests on six compounds, our DFT code and VASP differed by 0.01 eV per atom on average in the coupling's effect on the formation energy.", "The hull is built from a list of measured and predicted phases of these elements, in the same method. Most of those were relaxed by a learned potential and then loosely by DFT, which in a few left the potential's cell as it was.", "In our tests the cohesive energies of 22 transition metals missed by 0.4 eV per atom on average, and a compound carries its elements' errors in proportion.", "The states at the Fermi level are averaged over about 0.1 eV.", "The formation energy is relative to bcc Ta, bcc Nb and fcc Pt.", "Our list of phases has no other structure of this formula, so none was compared."], "values": {"formation_energy_eV_per_atom": -0.462, "energy_above_hull_meV_per_atom": 0, "cohesive_energy_eV_per_atom": 7.47, "band_gap_eV": 0.0, "states_at_fermi_level_per_eV_per_atom": 1.19, "unenhanced_sommerfeld_coefficient_mJ_per_K2_per_mol_of_atoms": 2.8, "density_g_per_cm3": 15.65, "volume_Å3_per_atom": 17.23, "magnetic_order": "none", "formation_energy_with_spin_orbit_eV_per_atom": -0.478, "band_gap_with_spin_orbit_eV": 0.0, "states_at_fermi_level_with_spin_orbit_per_eV_per_atom": 1.05, "dimensions_of_bonding": 3, "is_polar": false, "nearest_neighbours_Å": {"Nb–Nb": 2.56, "Ta–Ta": 2.58, "Ta–Pt": 2.87}, "neighbours": {"Ta": "6 Ta (1 at 2.58, 1 at 2.61 and 4 at 3.14 Å), 4 Pt (2 at 2.87 and 2 at 2.90 Å) and 4 Nb at 3.17 Å", "Nb": "2 Nb at 2.56 Å (180° apart), 4 Pt at 2.89 Å and 8 Ta at 3.17 Å", "Pt": "8 Ta (4 at 2.87 and 4 at 2.90 Å) and 4 Nb at 2.89 Å [icosahedron]"}, "lowest_mixture_of_other_formulas": [{"formula": "Ta5NbPt2", "space_group": "P-4m2", "share_of_atoms": 0.5, "formation_energy_eV_per_atom": -0.461, "structure_is_from": "OQMD"}, {"formula": "Ta3Nb3Pt2", "space_group": "R32", "share_of_atoms": 0.5, "formation_energy_eV_per_atom": -0.462, "structure_is_from": "OQMD"}], "energy_above_that_mixture_meV_per_atom": -1}, "structure": {"cell": {"a": 5.19, "c": 5.118}, "sites": [["Ta", "4j", 0.2484, 0, 0], ["Nb", "2f", 0.5, 0.5, 0.25], ["Pt", "2c", 0, 0.5, 0]], "relaxed_in": "r²SCAN", "before_relaxation": {"source": "a calculated one from the Open Quantum Materials Database", "space_group": "P4_2/mmc", "cell": {"a": 5.203, "c": 5.154}, "sites": [["Ta", "4j", 0.2487, 0, 0], ["Nb", "2f", 0.5, 0.5, 0.25], ["Pt", "2c", 0, 0.5, 0]]}}, "notes_on_the_results": {"notes": ["The relaxed crystal is itself among the listed phases, one from OQMD.", "No lower state came from starting with parallel or opposed spins."]}, "run_times": {"relaxation_and_ground_state": ["The learned potential PET-MAD, first guess at the structure, which DFT may not use (8 atoms): 13 s on 4 vCPUs (AMD EPYC).", "Our DFT code, r²SCAN single point, 15 runs: from 7 s (8 atoms, 250 k-points, light settings) to 35 s (16 atoms, 128 k-points, spin-polarised, light settings) on 4 vCPUs (AMD EPYC), summing to 4.2 min.", "Our DFT code, r²SCAN single point, 3 runs (spin-polarised, light settings): from 14 s (16 atoms, 5×5×5 k-mesh) to 18 s (8 atoms, 250 k-points) on 16 vCPUs (AMD EPYC), summing to 48 s.", "Our DFT code, r²SCAN relaxation (8 atoms, 250 k-points, 5 steps): 14 s on 4 vCPUs (AMD EPYC).", "Our DFT code, r²SCAN single point with band energies (8 atoms, 320 k-points, bands at 168 k-points): 18 s on 4 vCPUs (AMD EPYC).", "Our DFT code, r²SCAN single point with density of states (8 atoms, 128 k-points, 1,024-point k-mesh for the density of states): 16 s on 4 vCPUs (AMD EPYC).", "Our DFT code, r²SCAN+SOC single point with density of states (8 atoms, 128 k-points, 1,024-point k-mesh for the density of states): 16 s on 16 vCPUs (AMD EPYC).", "Together these used 38 vCPU-minutes."]}}